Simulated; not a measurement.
{"formula": "ScMn2Ga5", "space_group": "I4/mmm", "property": "magnetic ground state among collinear orders", "method": {"name": "r²SCAN", "program": "dft", "known_error": "On metals of V to Ni other than oxides and halides in our tests, it told rightly whether a magnet has a net moment or is an antiferromagnet in 82 of 96, made strong magnets' net moments 14% too large on average, and gave moments to 13 of 22 that have no magnetic order. Its competing phases and elements may have used any of our builds. Put on one zero, their energies agreed within 0.13 meV per atom in nine of ten, but about one magnetic run in fifty ended in another state."}, "notes": ["The moments are spins alone, and a site's is that within a sphere whose radius is about 0.4 of its atom's shortest bond.", "A label such as Ga2 counts that element's sites, in the structure's order.", "Plain r²SCAN's moments in the antiferromagnetic metals that we tested were about right where the measured ones are large, but 1 to 2 μB too high where those are about 2 μB or less. Plain r²SCAN also gives moments, small or large, to many metals that have no magnetic order."], "caution": "Some of these results are doubtful; see the notes after them.", "values": {"magnetic_order": "antiferromagnetic", "kind_of_order_is_decided_in_this_method": true, "net_moment_μB_per_formula_unit": 0.0, "site_moments_μB": {"Mn": [3.4, -3.4], "Ga2": [0.06, -0.06]}, "list_of_orders": [{"order": "the ground state's order (spins opposed in none of the Mn–Mn pairs at 2.82 Å, none at 3.97 Å and all at 7.62 Å)", "energy_meV_per_magnetic_atom": -15.4}, {"order": "parallel spins", "energy_meV_per_magnetic_atom": 0}, {"order": "spins opposed in 1/4 of the Mn–Mn pairs at 2.82 Å, half at 3.97 Å and none at 7.62 Å", "energy_meV_per_magnetic_atom": 51}, {"order": "spins opposed in half of the Mn–Mn pairs at 2.82 Å, half at 3.97 Å and all at 7.62 Å", "energy_meV_per_magnetic_atom": 97}, {"order": "spins opposed in all of the Mn–Mn pairs at 2.82 Å, none at 3.97 Å and none at 7.62 Å", "energy_meV_per_magnetic_atom": 183}]}, "structure": {"cell": {"a": 3.974, "c": 15.739}, "sites": [["Sc", "2a", 0, 0, 0], ["Mn", "4e", 0, 0, 0.2416], ["Ga", "2b", 0, 0, 0.5], ["Ga", "8g", 0, 0.5, 0.1354]], "relaxed_in": "r²SCAN", "starting_structure": "a calculated one from the Alexandria database"}, "ground_state": {"method": "r²SCAN", "program": "dft", "energy_above_hull_meV_per_atom": 6}, "notes_on_the_results": {"notes": ["By their coarse meshes of k-points, the list's energies can be several meV off.", "Spins are parallel out to 6.29 Å, and opposed in all of the Mn–Mn pairs at 7.61 Å and in none at 7.95 Å. The spins form alternating (001) layers, 7.9 Å apart.", "This is the lowest state found from ten collinear starts. The list's distances and energies, per Mn, are from rougher runs with fewer k-points, on the structure relaxed from parallel spins. With the two compared states relaxed and with the full k-points, this state lies 12.8 meV per Mn below parallel spins. The list leaves out further states, from +105 up."]}}